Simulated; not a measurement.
{"formula": "Mg7Ti", "space_group": "Fm-3m", "property": "magnetic ground state among collinear orders", "method": {"name": "r²SCAN", "program": "dft", "known_error": "On metals with no moment on V to Ni or in an f shell in our tests, it told rightly whether a magnet has a net moment or is an antiferromagnet in 4 of 7, gave moments to 7 of 18 that have no magnetic order, and made weak magnets' moments several times too large. Its competing phases and elements may have used any of our builds. Put on one zero, their energies agreed within 0.13 meV per atom in nine of ten, but about one magnetic run in fifty ended in another state."}, "notes": ["The moments are spins alone, and a site's is that within a sphere whose radius is about 0.4 of its atom's shortest bond.", "r²SCAN can give a metal moments that are too large, or that the real one lacks, and can choose the wrong order."], "caution": "Some of these results are doubtful; see the notes after them.", "values": {"magnetic_order": "antiferromagnetic", "kind_of_order_is_decided_in_this_method": true, "net_moment_μB_per_formula_unit": 0.0, "site_moments_μB": {"Ti": [1.68, -1.68]}, "list_of_orders": [{"order": "the ground state's order (spins opposed in 2/3 of the Ti–Ti pairs at 6.26 Å)", "energy_meV_per_magnetic_atom": -21}, {"order": "parallel spins", "energy_meV_per_magnetic_atom": 0}, {"order": "spins opposed in half of the Ti–Ti pairs at 6.26 Å", "energy_meV_per_magnetic_atom": 15.3}, {"order": "no moments", "energy_meV_per_magnetic_atom": 220}]}, "structure": {"cell": {"a": 8.869}, "sites": [["Mg", "4a", 0, 0, 0], ["Mg", "24d", 0, 0.25, 0.25], ["Ti", "4b", 0.5, 0.5, 0.5]], "relaxed_in": "r²SCAN", "starting_structure": "a calculated one from the Alexandria database"}, "ground_state": {"method": "r²SCAN", "program": "dft", "energy_above_hull_meV_per_atom": 76}, "notes_on_the_results": {"notes": ["By their coarse meshes of k-points, the list's energies can be several meV off.", "Learned potentials relaxed some other structures of this formula and put them higher, and DFT didn't calculate them, so one may still be lower.", "Spins are opposed in 2/3 of the Ti–Ti pairs at 6.27 Å and in none at 8.87 Å. The spins form alternating (100) layers, 4.4 Å apart.", "This is the lowest state found from four collinear starts. The list's distances and energies, per Ti, are from rougher runs with fewer k-points, on the structure relaxed from parallel spins. With the two compared states relaxed and with the full k-points, this state lies 19.7 meV per Ti below parallel spins.", "In its magnetic order, a distortion strains the crystal by up to 2.1%, which is averaged out in the structure that is given."]}}